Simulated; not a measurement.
{"formula": "HfS2", "space_group": "Fd-3m", "property": "spin–orbit splittings at the band edges", "method": {"name": "r²SCAN with spin–orbit coupling", "program": "dft", "known_error": "In our tests on 11 semiconductors with no atom heavier than tellurium, r²SCAN's split-off energies were typically 5% under the measured ones (in Carrier and Wei, arXiv:cond-mat/0403409), while its gaps are usually too narrow, and its spin splittings have had only one test against measurement (Sakano et al., arXiv:1205.3005)."}, "notes": ["The bands, and so the gap, were made self-consistent with spin–orbit coupling, with no atom moved.", "The crystal has an inversion, which with time reversal keeps every level twofold, so no band's spins are split."], "values": {"r²SCAN_gap_without_the_coupling_eV": 0.95, "r²SCAN_gap_with_the_coupling_eV": 0.9, "valence_top_at": "Γ", "conduction_bottom_at": "Γ", "valence_split_off_energy_eV": 0.17, "valence_spin_splitting_meV": 0, "valence_spin_splitting_coefficient_α_eV_Å": 0, "conduction_spin_splitting_meV": 0, "conduction_spin_splitting_coefficient_α_eV_Å": 0}, "measured": ["Measured on HfS2 (P-3m1): band gap 1.96 eV.", "Measured on HfS2 (P-3m1): band gap 2.06 eV (20 K, transmittance and thermoreflectance)."], "structure": {"origin_choice": 2, "cell": {"a": 10.359}, "sites": [["Hf", "16c", 0, 0, 0], ["S", "32e", 0.246, 0.246, 0.246]], "relaxed_in": "r²SCAN", "starting_structure": "a calculated one from the Alexandria database"}, "ground_state": {"method": "r²SCAN", "program": "dft", "energy_above_hull_meV_per_atom": 9, "magnetic_order": "none"}, "notes_on_the_results": {"notes": ["Without the coupling, the valence edge at Γ is a threefold level. With it, the edge there is fourfold, counting spins, and a twofold level lies 169 meV lower, which is the split-off energy.", "Without the coupling, the conduction edge isn't a threefold level that lies clear of the other bands, so it gets no split-off energy.", "The remaining notes are on the crystal's structure and ground state.", "The crystal lies 9 meV per atom above another structure of this formula, one from the Materials Project in space group P-3m1.", "At its size, the gap in r²SCAN is typically 20 to 40% too narrow, by our tests, and can be under half the real one."]}, "run_times": {"this_property": ["r²SCAN+SOC single point with band energies (12 atoms, 4×4×4 k-mesh, with a search for the band edges over many further k-points): 9 s on 16 vCPUs (AMD EPYC)."]}}